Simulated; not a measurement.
{"formula": "CeRu2CP", "space_group": "Cmcm", "property": "orbital make-up of the electronic states", "method": {"name": "r²SCAN, with Löwdin's projections of the states", "program": "our DFT code", "known_error": "In our tests on 61 crystals, our DFT code and VASP agreed within 0.05 eV on a centre and 1 point on a share nine times in ten, but another choice of orbitals often changes a share by 10 to 60% of itself, and typically moves a centre by 0.1 eV, or by 0.3 for an early metal's d and 0.7 for a metal's p."}, "notes": ["Our DFT code projects the states on free atoms' orbitals, made orthogonal by Löwdin's method, and our own script averages over energy, so counts and shares are approximate.", "A shell's centre is the mean energy of the middle 80% of its filled states, over all its element's atoms, and its marks are the means around their 10% and 90% points. Its count includes its share of the bonds, so a formally empty shell has one too.", "Energies are from the Fermi level, and states are counted down to −12 eV, or −17 for Ce 5d, C 2p and P 3p. A shell may have gaps between its marks, so its centre is a mean and needn't be a level. Weight in a distant band can pull a mark far out, and the centre too.", "Densities of states are of both spins, and are converged to about 5%, except beside narrow peaks and in dips. Those at the Fermi level are averaged over about 0.1 eV, so beside a steep edge they take in its tail.", "The rest of the states lies in shells that aren't named, such as most elements' outer s, or in no orbital, as between the atoms. Most metals' empty p shells aren't projected on, so their neighbours' counts and shares take in part of that weight.", "The d shell of Ce is wide enough to take in part of the neighbours' states, so its weight in the filled states and at the Fermi level can be too high.", "These states are calculated without spin–orbit coupling, which would split Ce 4f.", "The remaining notes are on the crystal's structure and ground state.", "r²SCAN leaves the 4f electron of trivalent Ce at the Fermi level, which can make an insulator a metal. A partly filled 4f shell has several states in r²SCAN, and a calculation can end in one that is up to 0.1 eV per atom above the lowest.", "r²SCAN can give a metal moments that are too large, or that the real one lacks, and can choose the wrong order."], "caution": "The crystal's structure or ground state is in some doubt; see the notes after the results.", "values": {"filled_shells": {"Ce 5d": {"electrons_per_atom": 2.3, "centre_eV": null, "lower_mark_eV": null, "upper_mark_eV": -0.7}, "Ce 4f": {"electrons_per_atom": 1.1, "centre_eV": -0.7, "lower_mark_eV": -3.2, "upper_mark_eV": -0.1}, "Ru 4d": {"electrons_per_atom": 7.2, "centre_eV": -3.24, "lower_mark_eV": -6.3, "upper_mark_eV": -0.9}, "C 2p": {"electrons_per_atom": 2.9, "centre_eV": -4.41, "lower_mark_eV": -5.8, "upper_mark_eV": -1.9}, "P 3p": {"electrons_per_atom": 3.4, "centre_eV": -4.94, "lower_mark_eV": -6.4, "upper_mark_eV": -1.9}}, "states_at_the_fermi_level_per_eV_per_atom": 0.42, "mean_states_per_eV_per_atom_in_ranges_from_the_fermi_level": {"−1.5 to 0 eV": 0.7, "−0.3 to 0 eV": 0.62, "0 to 0.3 eV": 0.74, "0 to 1.5 eV": 1.86}, "shares_at_the_fermi_level_percent": {"Ru 4d": 39, "Ce 4f": 37, "Ce 5d": 10, "C 2p": 5, "P 3p": 3, "the rest": 5}, "states_at_the_fermi_level_per_eV_per_atom_of_its_element": {"Ce 5d": 0.22, "Ce 4f": 0.77, "Ru 4d": 0.41, "C 2p": 0.11, "P 3p": 0.07}}, "structure": {"cell": {"a": 3.876, "b": 11.026, "c": 7.073}, "sites": [["Ce", "4c", 0, 0.4509, 0.25], ["Ru", "8f", 0, 0.1662, 0.0534], ["C", "4a", 0, 0, 0], ["P", "4c", 0, 0.7281, 0.25]], "relaxed_in": "r²SCAN", "starting_structure": "a calculated one from the Materials Project"}, "ground_state": {"method": "r²SCAN", "program": "our DFT code", "energy_above_hull_meV_per_atom": 0, "magnetic_order": "antiferromagnetic", "kind_of_order_is_decided_in_this_method": false}, "notes_on_the_results": {"notes": ["Part of Ce 5d lies far down, among the s bands, which pull its lower mark down to −9.8 eV, and can pull its centre too, which comes out at −3.46 eV, so neither is given as a value.", "Within 1.5 eV of the Fermi level the density of states, per eV and atom and averaged over about 0.1 eV, is highest (4.07) at +1.20 eV. It stays above half of that from +0.93 to +1.38 eV. Within 1.5 eV of the Fermi level it is lowest (0.42) at +0.05 eV.", "The remaining notes are on the crystal's structure and ground state.", "The magnetic order is undecided, since the lowest states are too close to rank with confidence."]}, "run_times": {"this_property": ["Our DFT code, r²SCAN single point with density of states (20 atoms, 175 k-points, 1,080-point k-mesh for the density of states, spin-polarised): 2.6 min on 16 vCPUs (AMD EPYC)."]}}